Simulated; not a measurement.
{"formula": "GaF3", "space_group": "Im-3", "property": "effective masses", "method": {"name": "r²SCAN without spin–orbit coupling or phonons, as the bare bands' conductivity masses, averaged over each edge's carriers at 300 K", "program": "The DFT code and BoltzTraP2 26.3.1", "known_error": "We have no test on bands as narrow as its holes', whose masses depend strongly on the functional, and whose real carriers often hop as small polarons, while in our tests the electrons' masses of 12 semiconductors were 8% off HSE06's."}, "notes": ["The distance to the next band is the least at one k-point, among the states within 0.1 eV of the edge.", "The remaining notes are on the crystal's structure and ground state.", "The gap of a halide in r²SCAN is typically 25 to 35% too narrow, by our tests."], "values": {"electron_mass_mₑ": 0.5, "electron_density_of_states_mass_mₑ": 0.5, "effective_density_of_conduction_states_at_300_K_per_cm3": 8.9e+18, "conduction_bottom_at": "Γ", "distance_to_the_next_conduction_band_eV": 4.77, "hole_mass_mₑ": 11, "hole_density_of_states_mass_mₑ": 29, "effective_density_of_valence_states_at_300_K_per_cm3": 4e+21, "valence_top_at": "H", "distance_to_the_next_valence_band_eV": 0.0}, "structure": {"cell": {"a": 7.297}, "sites": [["Ga", "8c", 0.25, 0.25, 0.25], ["F", "24g", 0, 0.1998, 0.2927]], "relaxed_in": "r²SCAN", "starting_structure": "a calculated one from the Open Quantum Materials Database"}, "ground_state": {"method": "r²SCAN", "program": "dft", "energy_above_hull_meV_per_atom": 9, "magnetic_order": "none"}, "notes_on_the_results": {"notes": ["The valence band comes within 0.02 eV of its top at Γ too.", "Three bands meet at the valence top, to within 5 meV.", "The remaining notes are on the crystal's structure and ground state.", "The crystal lies 9 meV per atom above another structure of this formula, a measured one (COD 8100893) in space group R-3c."]}, "run_times": {"this_property": ["r²SCAN single point with band energies, 3 runs (16 atoms, 4×4×4 k-mesh): from 7 s (bands at 1 k-point) to 14 s (bands at 65 k-points) on 4 vCPUs (AMD EPYC), summing to 30 s.", "r²SCAN single point with band energies, 4 runs (16 atoms, 4×4×4 k-mesh): from 8 s (bands at 122 k-points) to 15 s (bands at 320 k-points) on 16 vCPUs (AMD EPYC), summing to 42 s.", "BoltzTraP2, band interpolation and Boltzmann transport (16 atoms, 12 bands, 379 irreducible k-points): 18 s on 4 vCPUs (AMD EPYC).", "Together these used 14 vCPU-minutes."]}}